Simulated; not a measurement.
{"formula": "Ca6Zn2Al", "space_group": "Immm", "property": "magnetic ground state among collinear orders", "method": {"name": "r²SCAN", "program": "dft", "known_error": "On metals with no moment on V to Ni or in an f shell in our tests, it told rightly whether a magnet has a net moment or is an antiferromagnet in 4 of 7, gave moments to 7 of 18 that have no magnetic order, and made weak magnets' moments several times too large. Its competing phases and elements may have used any of our builds. Put on one zero, their energies agreed within 0.13 meV per atom in nine of ten, but about one magnetic run in fifty ended in another state."}, "notes": ["The moments are spins alone, and a site's is that within a sphere whose radius is about 0.4 of its atom's shortest bond.", "A label such as Zn1 counts that element's sites, in the structure's order.", "r²SCAN can give a metal moments that are too large, or that the real one lacks, and can choose the wrong order."], "caution": "Some of these results are doubtful; see the notes after them.", "structure": {"cell": {"a": 9.946, "b": 10.254, "c": 10.916}, "sites": [["Ca", "8l", 0, 0.3152, 0.2503], ["Ca", "8m", 0.1905, 0, 0.1629], ["Ca", "8n", 0.2813, 0.3214, 0], ["Zn", "4g", 0, 0.1866, 0], ["Zn", "4i", 0, 0, 0.3822], ["Al", "2b", 0, 0.5, 0.5], ["Al", "2d", 0.5, 0, 0.5]], "relaxed_in": "r²SCAN", "starting_structure": "a calculated one from the Alexandria database"}, "values": {"magnetic_order": "ferromagnetic", "kind_of_order_is_decided_in_this_method": false, "net_moment_μB_per_formula_unit": 0.09, "magnetisation_T": 0.004, "site_moments_μB": {"Zn1": 0.13, "Al2": -0.03}, "spin_polarisation_at_fermi_level_percent": -4, "list_of_orders": [{"order": "parallel spins", "energy_meV_per_magnetic_atom": 0}, {"order": "no moments", "energy_meV_per_magnetic_atom": 39}]}, "ground_state": {"method": "r²SCAN", "program": "dft", "energy_above_hull_meV_per_atom": 19}, "notes_on_the_results": {"notes": ["By their coarse meshes of k-points, the list's energies can be several meV off.", "The polarisation is averaged over about 0.1 eV, and is negative since it favours the minority spin.", "The magnetic order is undecided, since no order with opposed spins was tried. The values are for parallel spins.", "This is the lowest state found from two collinear starts. The list's distances and energies, per magnetic atom, are from rougher runs with fewer k-points, on the structure relaxed from parallel spins. With the two compared states relaxed and with the full k-points, the best other state lies 37 meV per magnetic atom higher. The atoms that count as magnetic here are half of the Zn."]}}